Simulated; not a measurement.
{"formula": "SrMgZnSn2", "space_group": "I-4m2", "property": "relaxed structure and formation energy", "method": {"name": "r²SCAN", "program": "dft", "known_error": "On alloys and other crystals with few anions or none in our tests, it missed measured formation enthalpies by 0.05 eV per atom and volumes by 1.5% on average. Its competing phases and elements may have used any of our builds. Put on one zero, their energies agreed within 0.13 meV per atom in nine of ten, but about one magnetic run in fifty ended in another state."}, "notes": ["A learned potential took the relaxation's first steps, and DFT finished it. No distortion of lower symmetry was looked for, except any that an order of spins or orbitals brings, so the crystal may be unstable against one.", "The values with spin–orbit coupling rest on a further run, with no atom moved. All the others leave it out.", "The hull is built from a list of measured and predicted phases of these elements, in the same method. Most of those were relaxed by a learned potential and then loosely by DFT, which in a few left the potential's cell as it was.", "The states at the Fermi level are averaged over about 0.1 eV.", "r²SCAN puts grey tin, the reference for Sn, about 0.1 eV per atom too far below white tin, the metal (against the real difference in Mehl et al., arXiv:2010.07168). So a metal's formation energy can be about 0.1 eV too high for each Sn atom, as our fit to measured intermetallics also finds, with a wide scatter. That changes its energy above the hull only where elemental Sn is a competing phase."], "structure": {"cell": {"a": 4.683, "c": 12.017}, "sites": [["Sr", "2a", 0, 0, 0], ["Mg", "2c", 0, 0.5, 0.25], ["Zn", "2d", 0, 0.5, 0.75], ["Sn", "4e", 0, 0, 0.3806]], "relaxed_in": "r²SCAN", "before_relaxation": {"source": "a calculated one from the Alexandria database", "space_group": "I-4m2", "cell": {"a": 4.699, "c": 12.211}, "sites": [["Sr", "2a", 0, 0, 0], ["Mg", "2c", 0, 0.5, 0.25], ["Zn", "2d", 0, 0.5, 0.75], ["Sn", "4e", 0, 0, 0.3814]]}}, "values": {"formation_energy_eV_per_atom": -0.422, "energy_above_hull_meV_per_atom": 56, "cohesive_energy_eV_per_atom": 2.72, "band_gap_eV": 0.0, "states_at_fermi_level_per_eV_per_atom": 0.27, "unenhanced_sommerfeld_coefficient_mJ_per_K2_per_mol_of_atoms": 0.64, "density_g_per_cm3": 5.23, "volume_Å3_per_atom": 26.35, "magnetic_order": "none", "formation_energy_with_spin_orbit_eV_per_atom": -0.424, "band_gap_with_spin_orbit_eV": 0.0, "states_at_fermi_level_with_spin_orbit_per_eV_per_atom": 0.27, "dimensions_of_bonding": 3, "is_polar": false, "nearest_neighbours_Å": {"Mg–Sn": 2.82, "Zn–Sn": 2.82, "Sr–Sn": 3.61}, "neighbours": {"Sr": "8 Sn at 3.61 Å, 4 Mg at 3.81 Å and 4 Zn at 3.81 Å", "Mg": "4 Sn at 2.82 Å, 4 Zn at 3.31 Å and 4 Sr at 3.81 Å", "Zn": "4 Sn at 2.82 Å, 4 Mg at 3.31 Å and 4 Sr at 3.81 Å", "Sn": "2 Mg at 2.82 Å, 2 Zn at 2.82 Å, 1 Sn at 2.87 Å and 4 Sr at 3.61 Å"}, "lowest_mixture_of_other_formulas": [{"formula": "SrSn2", "space_group": "P6_3mc", "share_of_atoms": 0.328, "formation_energy_eV_per_atom": -0.604, "structure_is_by_analogy": true}, {"formula": "Mg2Sn", "space_group": "Fm-3m", "share_of_atoms": 0.3, "formation_energy_eV_per_atom": -0.26, "structure_is_from": "the Materials Project"}, {"formula": "SrZnSn", "space_group": "P6_3/mmc", "share_of_atoms": 0.244, "formation_energy_eV_per_atom": -0.62, "structure_is_from": "the Materials Project"}, {"formula": "Sr4Zn51", "space_group": "R-3", "share_of_atoms": 0.128, "formation_energy_eV_per_atom": -0.219, "structure_is_from": "the Materials Project"}], "energy_above_that_mixture_meV_per_atom": 34}, "notes_on_the_results": {"notes": ["The formation energy is relative to fcc Sr (ferromagnetic in r²SCAN, unlike the real metal; the moments lower that metal by about 8 meV per Sr atom), hcp Mg, hcp Zn and grey Sn.", "The crystal lies 56 meV per atom above another structure of this formula, one from OQMD in space group P4/nmm. That structure has a formation energy of −0.478 eV per atom and 25.9 Å³ per atom, and is listed with 10 atoms in its primitive cell. On its own mesh of k-points, that structure's gap is zero in r²SCAN.", "No moments survive from a start with parallel spins.", "Its electrons could fill whole bands, but these overlap the next by at least 0.74 eV."]}, "run_times": {"relaxation_and_ground_state": ["The learned potential PET-MAD, first guess at the structure, which DFT may not use (5 atoms): 12 s on 4 vCPUs (Intel Xeon).", "r²SCAN single point, 4 runs (5 atoms): from 10 s (243 k-points, light settings) to 17 s (800 k-points) on 4 vCPUs (Intel Xeon), summing to 53 s.", "r²SCAN relaxation (5 atoms, 288 k-points, 4 steps): 19 s on 4 vCPUs (Intel Xeon).", "r²SCAN single point with band energies (5 atoms, 400 k-points, bands at 153 k-points): 22 s on 4 vCPUs (Intel Xeon).", "r²SCAN single point with density of states (5 atoms, 147 k-points, 1,176-point k-mesh for the density of states): 15 s on 4 vCPUs (Intel Xeon).", "r²SCAN+SOC single point with density of states (5 atoms, 147 k-points, 1,176-point k-mesh for the density of states): 8 s on 16 vCPUs (AMD EPYC).", "Together these used 10 vCPU-minutes."]}}